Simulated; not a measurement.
{"formula": "Rb3YU2Se6", "space_group": "C2/m", "property": "altermagnetism and spin splitting", "method": {"name": "r²SCAN+rVV10", "program": "dft", "known_error": "Its classing of a given order agreed with a second analysis for all 137 antiferromagnets in our tests, so it is as sure as the calculated order and structure."}, "notes": ["These values belong to the calculated collinear order, which may well not be the real one, and another order would have others.", "The values leave out spin–orbit coupling.", "The remaining notes are on the crystal's structure and ground state.", "A partly filled 5f shell has several states in r²SCAN, and a calculation can end in one that is up to 0.1 eV per atom above the lowest, with another gap and another ranking of the magnetic orders.", "The moments on uranium are the spins alone, without the orbital moment, which opposes the spin and is usually as large or larger. The real moments on uranium, and their order, may be quite different, or they may vanish.", "r²SCAN puts the filled 5f levels of uranium too high and the empty ones too low, so the real gap may be much wider than r²SCAN's.", "r²SCAN+rVV10 can choose the wrong magnetic order, or give one to a crystal that really has none."], "values": {"is_altermagnet": false, "largest_spin_moment_within_a_sphere_μB": 2.68}, "structure": {"cell": {"a": 7.438, "b": 12.88, "c": 8.289, "beta": 107.41}, "sites": [["Rb", "2a", 0, 0, 0], ["Rb", "4g", 0, 0.3321, 0], ["Y", "2d", 0, 0.5, 0.5], ["U", "4h", 0, 0.1666, 0.5], ["Se", "4i", 0.2412, 0, 0.7017], ["Se", "8j", 0.2301, 0.337, 0.7012]], "relaxed_in": "r²SCAN+rVV10", "starting_structure": "a calculated one from the Alexandria database"}, "ground_state": {"method": "r²SCAN+rVV10", "program": "dft", "energy_above_hull_meV_per_atom": 3, "magnetic_order": "antiferromagnetic"}, "notes_on_the_results": {"notes": ["In the calculated order, spins are opposed in 1/3 of the U–U pairs at 4.29 Å. The real crystal's pattern can be another.", "It isn't an altermagnet, since a translation takes one spin's atoms to the other's, which makes the two spins' bands the same at every k-point. None of the orders that were searched is one."]}}